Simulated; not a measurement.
{"formula": "Pb(IO3)2", "space_group": "Pbcn", "property": "lattice thermal conductivity", "of": {"temperature_K": 600}, "method": {"name": "the phonons' Boltzmann equation with three-phonon, four-phonon and isotope scattering, and wave-like tunnelling between branches, on forces from r²SCAN+rVV10", "program": "The DFT code, phono3py 4.13 and FourPhonon 1.3, with our own scripts for the force constants", "known_error": "Our test against measurement left out runs that failed such a check."}, "notes": ["The crystal is taken as perfectly ordered, and any mixing of its elements on one kind of site, as in a solid solution, would usually lower the conductivity, and greatly if their masses differ widely.", "Wavevectors q are in the reciprocal axes of the conventional cell.", "The vibrations are calculated without spin–orbit coupling, which can shift them with such heavy atoms.", "The remaining notes are on the crystal's structure and ground state.", "The gap in r²SCAN+rVV10 is typically 20 to 30% too narrow, by our tests.", "With spin–orbit coupling a gap in r²SCAN+rVV10 is usually too narrow, so it needn't be nearer the real one than the gap without."], "caution": "Some of these results are doubtful; see the notes after them.", "values": {"conductivity_W_per_m_K": null}, "structure": {"cell": {"a": 16.692, "b": 5.52, "c": 6.013}, "sites": [["Pb", "4c", 0, 0.2464, 0.25], ["I", "8d", 0.1625, 0.2445, 0.7028], ["O", "8d", 0.0695, 0.1024, 0.6037], ["O", "8d", 0.113, 0.4057, 0.9312], ["O", "8d", 0.2087, 0.0059, 0.3538]], "relaxed_in": "r²SCAN+rVV10", "starting_structure": "a calculated one from the Materials Project"}, "ground_state": {"method": "r²SCAN+rVV10", "program": "dft", "energy_above_hull_meV_per_atom": 0, "magnetic_order": "none"}, "notes_on_the_results": {"notes": ["The conductivity isn't settled, since much of the heat would pass by tunnelling between modes, which this method overestimates in a crystal of weakly bound layers, chains or molecules.", "The solution itself came to 0.90 W/(m K), as a mean over directions. That and the figures below may be far off, and count as no values. The force constants were fitted to the forces in 40 randomly displaced supercells, with Born charges found by perturbation theory with r²SCAN.", "By direction, the solution came to 0.80 W/(m K) along a, 0.89 along b and 1.01 along c. The lowest isn't settled, since much of it is tunnelling between modes, which this method overestimates across weakly bound layers or chains. The middle principal value, 0.89, may be too high, since 45% of it is tunnelling between modes, which this method overestimates across weakly bound chains or molecules.", "The heat capacity is 2.51 MJ/(m³ K). In displacements as large as classical thermal motion's, the cubic forces are 23% of the harmonic ones. The strongest bonds set that figure, which says little of a loosely held atom. Over all the modes, most of which carry little heat, the phonons' widths are on average 7.1% of their frequencies. Four-phonon collisions make 20% of the scattering of those that carry the heat.", "Half of the heat is carried by phonons below 34 cm⁻¹, and nine tenths below 319, in a spectrum that reaches 786 and whose widest gap runs from 422 to 643. Half is carried by free paths of over 5.8 nm, in modes that hold 0.62% of the heat capacity. Half is carried by phonons that are faster than 1.7 km/s, and half by those that live longer than 3.4 ps. These medians follow whichever modes still carry the heat, so more scattering can raise them.", "By frequency, in steps of 100 cm⁻¹ from zero, the shares of the heat are 75, 11, 4, 5, 1, 0 and 2%, with 3% above 700. By branch, counted from the lowest at each wavevector, the first 6 carry 21, 16, 15, 4, 6 and 2%, and the other 102 together 36%.", "These are the 8 modes with the largest shares of the heat on this mesh of 147 wavevectors, each with its number of equivalent wavevectors, its frequency, speed and lifetime, and their joint share: branch 3 at q = (1/3, 0, 0), ×2, 25 cm⁻¹, 3.6 km/s, 14 ps, 5.5%; branch 1 at q = (1/3, 1/7, 0), ×4, 19 cm⁻¹, 1.7 km/s, 20 ps, 3.8%; branch 3 at q = (0, 1/7, 0), ×2, 27 cm⁻¹, 2.9 km/s, 8.9 ps, 3.2%; branch 1 at q = (1/3, 0, 1/7), ×4, 20 cm⁻¹, 1.8 km/s, 15 ps, 3.2%; branch 1 at q = (0, 0, 1/7), ×2, 17 cm⁻¹, 2.2 km/s, 17 ps, 3.1%; branch 2 at q = (1/3, 1/7, 1/7), ×8, 26 cm⁻¹, 1.7 km/s, 7.3 ps, 2.4%; branch 2 at q = (1/3, 0, 1/7), ×4, 23 cm⁻¹, 2.1 km/s, 8.5 ps, 2.4%; branch 1 at q = (1/3, 0, 0), ×2, 15 cm⁻¹, 2.1 km/s, 16 ps, 2.3%. The modes nearest Γ also stand for the longer waves that the mesh misses, so their shares, and those of the lowest frequencies, depend on the mesh. The four-phonon rates are sampled at random, so the lifetime and share of a mode that is scattered mostly that way can be far off.", "It would be 17% higher without four-phonon scattering, the same with one isotope of each element, and the same by relaxation times, which treat every collision as resisting the flow. Tunnelling between modes gives 44% of it, or 0.40 W/(m K), which is left out of the shares of the heat above. Our own correction for the longest sound waves, which phono3py's mesh samples poorly, gives 10% of the conductivity. In grains of 100 nm, whose walls scatter every phonon, it is 0.84 W/(m K), or 93% as much. That includes 0.40 W/(m K) of tunnelling, which was calculated again with the walls' scattering added to the modes' widths. Of the heat in those grains, tunnelling aside, half is carried below 37 cm⁻¹ and nine tenths below 346, and the lowest three branches carry 46%. Tunnelling isn't calculated again for the mean values without four-phonon scattering and with one isotope of each element, but is held at 0.40 W/(m K).", "By the fitted force constants, the lowest optical mode at Γ is 34 cm⁻¹, moving the atoms mostly along c, with 82% of its kinetic energy on Pb and 12% on I; and the lowest mode of the waves that double the cell, at q = (1/2, 0, 0), is 22 cm⁻¹, moving the atoms mostly along b, with 43% of its kinetic energy on Pb, 41% on I and 16% on O. Under 40 cm⁻¹ the fit can be off by tens of cm⁻¹, and can hide a weak instability. A mode can be low because its atoms are heavy, so these shares needn't show which atom is held most loosely.", "At 600 K its phonons are strongly damped. Heat then also shifts their frequencies, which is left out, and can change the value by a third or more.", "A separate calculation of its harmonic spectrum, by frozen waves, found no imaginary mode at its own wavevectors.", "The remaining notes are on the crystal's structure and ground state.", "The ground state's band edges weren't searched for again with spin–orbit coupling, so its gap with that may be too wide."]}, "run_times": {"this_property": ["Drawing of randomly displaced supercells: 2 s on 4 vCPUs (AMD EPYC).", "r²SCAN+rVV10 single point, 44 runs: from 7 s (108 atoms, 2 k-points) to 91 s (180 atoms, 2 k-points) on 16 vCPUs, summing to 27 min.", "r²SCAN DFPT permittivity and Born charges with their ground state (36 atoms, 18 k-points, further k-points of its own for the field's response): 90 s on 16 vCPUs (Intel Xeon).", "phono3py and FourPhonon, phonon Boltzmann transport with three-phonon scattering and randomly sampled four-phonon processes, after a fit of force constants to given forces (36 atoms, 147 three-phonon q-points): 8.4 min on 16 vCPUs (AMD EPYC).", "Together these used 9.8 vCPU-hours."]}}